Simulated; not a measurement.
{"formula": "Hf2Ta2C3", "space_group": "C2/m", "property": "surface energy and work function", "of": {"face": "(0 0 1)", "termination": "Hf, with C at 0.72 Å beneath it as cut"}, "method": {"name": "r²SCAN on a slab", "program": "dft", "known_error": "In our r²SCAN tests, work functions were 0.2 eV too low on average and up to 0.7 (37 faces of 16 crystals), and five elements' mean surface energies within 21% of measurement; compounds' are untested."}, "notes": ["The surface stress is rough: in our test on one face of a metal, it went from 0.8 to 1.9 N/m with the mesh and the thickness.", "The slab is bare and stoichiometric. A learned potential (PET-OMat) chose its cut and starting positions, from which r²SCAN relaxed it. A reconstruction may have been missed, and no other thickness was tried.", "The values leave out spin–orbit coupling."], "structure": {"cell": {"a": 10.53, "b": 3.179, "c": 5.574, "beta": 98.57}, "sites": [["Hf", "4i", 0.1294, 0, 0.3758], ["Ta", "4i", 0.3728, 0, 0.1031], ["C", "2a", 0, 0, 0], ["C", "4i", 0.251, 0, 0.7554]], "relaxed_in": "r²SCAN", "starting_structure": "a calculated one from the Alexandria database", "slab": {"atoms": 21, "thickness_A": 16.5, "surface_cell": {"a": 3.18, "b": 5.5, "gamma": 106.8}}}, "values": {"surface_energy_J_per_m2": 2.43, "work_function_eV": 3.25, "tensile_surface_stress_averaged_over_directions_N_per_m": 2.4, "outer_atoms_move_out_from_slab_middle_A": {"Hf": -0.12}}, "ground_state": {"method": "r²SCAN", "program": "dft", "energy_above_hull_meV_per_atom": 63, "magnetic_order": "none"}, "notes_on_the_results": {"notes": ["The cut breaks 23.9 Hf–Ta (3.31 Å), 17.9 Hf–Hf (3.14 to 3.23 Å) and 11.9 Hf–C (2.31 Å) bonds per nm², for the two new faces together.", "The remaining notes are on the crystal's structure and ground state.", "Another structure of this formula, one from Alexandria in space group C2/m too but with its atoms arranged differently, lies 24 meV per atom below the crystal."]}, "run_times": {"this_property": ["The learned potential PET-OMat, first guess at the structure, which DFT may not use (7 atoms): 8 s on 4 vCPUs (Intel Xeon).", "The learned potential PET-OMat, screening and relaxations of candidate slabs, 3 runs (at most 112 atoms): from 28 s (1 face) to 3.0 min (16 faces) on 16 vCPUs, summing to 4.0 min.", "r²SCAN relaxation in a fixed cell, 4 runs (cell with vacuum): from 26 s (21 atoms, 84 k-points, 5 steps) to 3.0 min (42 atoms, 42 k-points, 5 steps) on 16 vCPUs, summing to 4.8 min.", "r²SCAN single point, 8 runs: from 28 s (21 atoms, 170 k-points, cell with vacuum) to 3.2 min (42 atoms, 90 k-points, cell with vacuum) on 16 vCPUs, summing to 8.6 min.", "Together these used 4.7 vCPU-hours.", "These runs were for 4 cuts of its faces together."]}}